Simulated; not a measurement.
{"pair": "Mn–Mo", "atomic_numbers": [25, 42], "series": ["Short-range repulsion between Mn and another atom", "Short-range repulsion between Mo and another atom"], "about": "The energy of two neutral atoms as they're pushed together, over that of the separate atoms in the same method. It sets how an ion scatters and slows in plasma etching, sputtering and implantation. Each value is that of the lowest electronic state found with the nuclei at rest. A real collision can be too fast to stay in that state, and can eject electrons, and in a solid the neighbours change the last few eV.", "method": "All-electron calculations in PySCF, spin-unrestricted, with scalar relativity (spin-free X2C), Gaussian nuclei, density fitting and no spin–orbit coupling. The basis is Dyall's uncontracted all-electron triple-zeta one, to which we added even-tempered diffuse functions, and d and f functions in its gaps. It has no counterpoise correction. Of the functionals, r²SCAN is the main one, and only ωB97M-V has a term for dispersion.", "search": "At each distance r²SCAN searched the spins and the numbers of filled σ, π, δ and φ orbitals, in the like double-zeta basis, with real orbitals and the symmetry C2v. It moved one electron at a time, tried the neighbouring distances' configurations and orbitals, and tried opposite spins on the two atoms. The other methods ranked up to twelve of its configurations within 2 eV of its lowest, in that basis. Its own lowest few and each of theirs were then run in the triple-zeta basis, where each method gives its lowest. They all start from r²SCAN's orbitals, so they can miss a state that it puts higher or lacks, as where Hartree–Fock would part the two spins further, or slide into another of the same symmetry. No solution's stability was tested, so one may be a saddle point, and too high. For each free atom, up to eight within 2 eV were run in every method. A d-block atom was also run from every high-spin filling of its s and d orbitals, and of their hybrids. Under about 100 eV, Hartree–Fock then made a like search of its own for the pair, and gives the lower of its two results. MP2 and CCSD(T) weren't run on that search's states.", "correlated_methods": "CCSD(T) is unrestricted MP2 in the triple-zeta basis, plus the difference between CCSD(T) and MP2 in the double-zeta one, without its highest empty orbitals. For the pair it's the lowest over the configurations that are lowest in r²SCAN, ωB97M-V or MP2. A run with an amplitude over 0.6 has broken down, and isn't counted, for the pair or for an atom. CCSD(T) also needs the same Hartree–Fock determinant in both bases. So under 100 eV it isn't given where a jump in the difference between their MP2 correlation energies suggests otherwise, as at about 0.2% of points. MP2 and CCSD(T) correlate the outer 29 of the 67 electrons, and are given only at distances where a gap still lies between those and the rest. In MP2 tests of four heavy pairs that freeze shallow shells, that raised the repulsion by up to 4% at 20 to 110 eV, and by up to 16% at a few eV.", "formulas": "ZBL, Kr–C and Molière aren't calculations of this pair. They're the general screened Coulomb formulas that simulators of sputtering and implantation use, with the last two on Firsov's screening length, as in SDTrimSP's manual (Mutzke et al., report IPP 2019-02).", "numerical_checks": "A sample of 89 pairs was searched again, about twice as widely. Atoms with open d shells are the hardest to search, and there is one such atom in 39 of those pairs, and two in 14. Of the sample's 1845 distances, the second search was over 0.05 eV lower at 5 (at worst by 0.08 eV, for Mg–La at 2.2 Å, or 4% of its energy of 2.11 eV), and the first at 4 (at worst by 0.12 eV, for Br–Zr at 2 Å, or 7.1% of its energy of -1.67 eV). At 24 test geometries of 12 pairs, a much finer grid, exact integrals on the same density, and dropping fewer nearly dependent functions each moved r²SCAN's repulsion by at most 0.004 eV, and at most 0.7%.", "lab_check": "This sort of pair hasn't been checked against measurements, which we have only for pairs of noble gases. Pairs of noble gases missed our check against 26 curves of 14 pairs, which were fitted to the scattering of fast beams between 1954 and 1974, and mostly come from one review (Leonas, Sov. Phys. Usp. 15, 266 (1973)). At the middles of those curves, from 0.4 to 78 eV, r²SCAN's closest approach is off by a mean 5.4% (the mark was 5%, the signed mean is +3.7% and the worst 13%), CCSD(T)'s by 5.4% and the ZBL formula's by 9.7%. In its changes between pairs, of a mean 0.61 Å, r²SCAN is off by 21% (the mark was a third), with the right sign in 219 of the 222 over 0.1 Å.", "doubts": ["Some of these results are doubtful; see the notes after them."], "free_atoms_in_r²SCAN": {"Mn": {"spin": 5, "highest_filled_level_eV": -4.55}, "Mo": {"spin": 6, "highest_filled_level_eV": -4.82}}, "energies_eV": [{"distance_Å": 0.25, "r²SCAN": 10694.4, "LDA": 10669.6, "PBE0": 10688.2, "ωB97M-V": 10693.3, "Hartree–Fock": 10704.5, "ZBL": 10833.5, "Kr–C": 10622.9, "Molière": 10650.9}, {"distance_Å": 0.3, "r²SCAN": 7007.6, "LDA": 6987.5, "PBE0": 7003.2, "ωB97M-V": 7007.0, "Hartree–Fock": 7019.1, "MP2": 7013.9, "CCSD(T)": 7014.8, "ZBL": 7012.8, "Kr–C": 6919.9, "Molière": 7191.2}, {"distance_Å": 0.35, "r²SCAN": 4671.9, "LDA": 4655.7, "PBE0": 4668.9, "ωB97M-V": 4671.5, "Hartree–Fock": 4681.3, "MP2": 4675.4, "CCSD(T)": 4676.5, "ZBL": 4739.2, "Kr–C": 4694.7, "Molière": 5080.8}, {"distance_Å": 0.4, "r²SCAN": 3254.1, "LDA": 3240.5, "PBE0": 3252.4, "ωB97M-V": 3254.4, "Hartree–Fock": 3265.5, "MP2": 3256.7, "CCSD(T)": 3258.8, "ZBL": 3312.3, "Kr–C": 3285.6, "Molière": 3705.9}, {"distance_Å": 0.45, "r²SCAN": 2332.9, "LDA": 2320.9, "PBE0": 2331.4, "ωB97M-V": 2333.0, "Hartree–Fock": 2343.2, "MP2": 2335.0, "CCSD(T)": 2336.7, "ZBL": 2378.4, "Kr–C": 2357.5, "Molière": 2765.8}, {"distance_Å": 0.5, "r²SCAN": 1706.0, "LDA": 1695.2, "PBE0": 1704.4, "ωB97M-V": 1706.1, "Hartree–Fock": 1713.9, "MP2": 1707.8, "CCSD(T)": 1709.1, "ZBL": 1746.0, "Kr–C": 1726.9, "Molière": 2099.5}, {"distance_Å": 0.6, "r²SCAN": 961.2, "LDA": 953.1, "PBE0": 960.5, "ωB97M-V": 961.8, "Hartree–Fock": 969.5, "MP2": 962.5, "CCSD(T)": 964.2, "ZBL": 991.0, "Kr–C": 974.2, "Molière": 1253.8}, {"distance_Å": 0.7, "r²SCAN": 526.7, "LDA": 520.2, "PBE0": 525.9, "ωB97M-V": 526.6, "Hartree–Fock": 533.6, "MP2": 525.7, "CCSD(T)": 527.6, "ZBL": 592.7, "Kr–C": 578.9, "Molière": 773.7}, {"distance_Å": 0.8, "r²SCAN": 290.1, "LDA": 284.8, "PBE0": 289.7, "ωB97M-V": 290.1, "Hartree–Fock": 297.1, "MP2": 288.4, "CCSD(T)": 290.6, "ZBL": 368.5, "Kr–C": 357.7, "Molière": 488.2}, {"distance_Å": 0.9, "r²SCAN": 164.5, "LDA": 159.9, "PBE0": 164.4, "ωB97M-V": 164.7, "Hartree–Fock": 172.3, "MP2": 162.2, "CCSD(T)": 165.0, "ZBL": 236.1, "Kr–C": 227.6, "Molière": 313.1}, {"distance_Å": 1.0, "r²SCAN": 95.14, "LDA": 90.85, "PBE0": 95.34, "ωB97M-V": 95.52, "Hartree–Fock": 104.1, "MP2": 91.98, "CCSD(T)": 95.69, "ZBL": 155.0, "Kr–C": 148.0, "Molière": 203.4}, {"distance_Å": 1.1, "r²SCAN": 55.09, "LDA": 50.92, "PBE0": 55.56, "ωB97M-V": 55.7, "Hartree–Fock": 65.35, "MP2": 50.49, "CCSD(T)": 55.62, "ZBL": 104.0, "Kr–C": 97.97, "Molière": 133.5}, {"distance_Å": 1.2, "r²SCAN": 31.35, "LDA": 27.2, "PBE0": 32.04, "ωB97M-V": 32.17, "Hartree–Fock": 42.53, "MP2": 24.74, "CCSD(T)": 31.71, "ZBL": 71.06, "Kr–C": 65.69, "Molière": 88.33}, {"distance_Å": 1.3, "r²SCAN": 16.93, "LDA": 12.75, "PBE0": 17.72, "ωB97M-V": 17.96, "Hartree–Fock": 28.65, "MP2": 8.219, "CCSD(T)": 17.39, "ZBL": 49.38, "Kr–C": 44.51, "Molière": 58.86}, {"distance_Å": 1.4, "r²SCAN": 8.529, "LDA": 4.375, "PBE0": 9.541, "ωB97M-V": 9.796, "Hartree–Fock": 20.35, "MP2": -2.51, "CCSD(T)": 8.798, "ZBL": 34.85, "Kr–C": 30.4, "Molière": 39.45}, {"distance_Å": 1.5, "r²SCAN": 3.954, "LDA": -0.183, "PBE0": 5.165, "ωB97M-V": 5.47, "Hartree–Fock": 14.9, "MP2": -6.892, "CCSD(T)": 4.129, "ZBL": 24.94, "Kr–C": 20.91, "Molière": 26.58}, {"distance_Å": 1.6, "r²SCAN": 1.662, "LDA": -2.422, "PBE0": 2.923, "ωB97M-V": 3.275, "Hartree–Fock": 11.12, "MP2": -4.285, "CCSD(T)": 2.283, "ZBL": 18.09, "Kr–C": 14.46, "Molière": 17.99}, {"distance_Å": 1.8, "r²SCAN": 0.212, "LDA": -3.383, "PBE0": 1.305, "ωB97M-V": 1.59, "Hartree–Fock": 6.305, "MP2": -2.12, "CCSD(T)": 0.837, "ZBL": 9.848, "Kr–C": 7.008, "Molière": 8.334}, {"distance_Å": 2.0, "r²SCAN": -0.355, "LDA": -2.723, "PBE0": 0.319, "ωB97M-V": 0.569, "Hartree–Fock": 3.546, "MP2": 1.272, "CCSD(T)": 0.263, "ZBL": 5.576, "Kr–C": 3.444, "Molière": 3.909}, {"distance_Å": 2.2, "r²SCAN": -0.691, "LDA": -2.344, "PBE0": -0.247, "ωB97M-V": -0.038, "Hartree–Fock": 1.973, "MP2": 0.334, "CCSD(T)": -0.115, "ZBL": 3.259, "Kr–C": 1.71, "Molière": 1.852}], "closest_approach": {"about": "The turning point of a head-on collision with that energy in the centre-of-mass frame, by interpolating each method's energies.", "values": [{"energy_eV": 1, "distance_Å": {"r²SCAN": 1.664, "LDA": 1.467, "PBE0": 1.852, "ωB97M-V": 1.907, "MP2": 2.129, "CCSD(T)": 1.765, "ZBL": 2.673, "Kr–C": 2.355, "Molière": 2.367}, "formulas'_errors_in_%_of_r²SCAN's_distance": {"ZBL": 60.7, "Kr–C": 41.6, "Molière": 42.3}, "of_the_methods_but_Hartree–Fock": {"spread_in_%_of_r²SCAN's_distance": 39.8, "against_ZBL": "all stop the atoms closer together"}}, {"energy_eV": 3, "distance_Å": {"r²SCAN": 1.533, "LDA": 1.424, "PBE0": 1.595, "ωB97M-V": 1.621, "Hartree–Fock": 2.058, "MP2": 1.34, "CCSD(T)": 1.551, "ZBL": 2.232, "Kr–C": 2.039, "Molière": 2.071}, "formulas'_errors_in_%_of_r²SCAN's_distance": {"ZBL": 45.6, "Kr–C": 33.1, "Molière": 35.1}, "of_the_methods_but_Hartree–Fock": {"spread_in_%_of_r²SCAN's_distance": 18.3, "against_ZBL": "all stop the atoms closer together"}}, {"energy_eV": 10, "distance_Å": {"r²SCAN": 1.378, "LDA": 1.327, "PBE0": 1.392, "ωB97M-V": 1.397, "Hartree–Fock": 1.637, "MP2": 1.287, "CCSD(T)": 1.382, "ZBL": 1.795, "Kr–C": 1.701, "Molière": 1.752}, "formulas'_errors_in_%_of_r²SCAN's_distance": {"ZBL": 30.3, "Kr–C": 23.5, "Molière": 27.2}, "of_the_methods_but_Hartree–Fock": {"spread_in_%_of_r²SCAN's_distance": 8.0, "against_ZBL": "all stop the atoms closer together"}}, {"energy_eV": 30, "distance_Å": {"r²SCAN": 1.207, "LDA": 1.185, "PBE0": 1.211, "ωB97M-V": 1.212, "Hartree–Fock": 1.288, "MP2": 1.176, "CCSD(T)": 1.21, "ZBL": 1.444, "Kr–C": 1.404, "Molière": 1.469}, "formulas'_errors_in_%_of_r²SCAN's_distance": {"ZBL": 19.6, "Kr–C": 16.2, "Molière": 21.7}, "of_the_methods_but_Hartree–Fock": {"spread_in_%_of_r²SCAN's_distance": 3.0, "against_ZBL": "all stop the atoms closer together"}}, {"energy_eV": 100, "distance_Å": {"r²SCAN": 0.991, "LDA": 0.983, "PBE0": 0.991, "ωB97M-V": 0.992, "Hartree–Fock": 1.008, "MP2": 0.985, "CCSD(T)": 0.992, "ZBL": 1.11, "Kr–C": 1.095, "Molière": 1.17}, "formulas'_errors_in_%_of_r²SCAN's_distance": {"ZBL": 12.0, "Kr–C": 10.5, "Molière": 18.1}, "of_the_methods_but_Hartree–Fock": {"spread_in_%_of_r²SCAN's_distance": 0.9, "against_ZBL": "all stop the atoms closer together"}}, {"energy_eV": 300, "distance_Å": {"r²SCAN": 0.794, "LDA": 0.791, "PBE0": 0.794, "ωB97M-V": 0.794, "Hartree–Fock": 0.798, "MP2": 0.793, "CCSD(T)": 0.795, "ZBL": 0.845, "Kr–C": 0.838, "Molière": 0.91}, "formulas'_errors_in_%_of_r²SCAN's_distance": {"ZBL": 6.5, "Kr–C": 5.5, "Molière": 14.6}, "of_the_methods_but_Hartree–Fock": {"spread_in_%_of_r²SCAN's_distance": 0.4, "against_ZBL": "all stop the atoms closer together"}}, {"energy_eV": 1000, "distance_Å": {"r²SCAN": 0.593, "LDA": 0.592, "PBE0": 0.593, "ωB97M-V": 0.593, "Hartree–Fock": 0.595, "MP2": 0.593, "CCSD(T)": 0.594, "ZBL": 0.598, "Kr–C": 0.595, "Molière": 0.646}, "formulas'_errors_in_%_of_r²SCAN's_distance": {"ZBL": 0.9, "Kr–C": 0.3, "Molière": 8.9}, "of_the_methods_but_Hartree–Fock": {"spread_in_%_of_r²SCAN's_distance": 0.3, "against_ZBL": "all stop the atoms closer together"}}, {"energy_eV": 3000, "distance_Å": {"r²SCAN": 0.4119, "LDA": 0.4112, "PBE0": 0.4118, "ωB97M-V": 0.4119, "Hartree–Fock": 0.4124, "MP2": 0.412, "CCSD(T)": 0.4121, "ZBL": 0.4146, "Kr–C": 0.4134, "Molière": 0.4358}, "formulas'_errors_in_%_of_r²SCAN's_distance": {"ZBL": 0.7, "Kr–C": 0.4, "Molière": 5.8}, "of_the_methods_but_Hartree–Fock": {"spread_in_%_of_r²SCAN's_distance": 0.2, "against_ZBL": "all stop the atoms closer together"}}]}, "momentum_transfer_cross_section": {"about": "The classical scattering integral of 1 − cos θ over the impact area, at that energy in the centre-of-mass frame, by our own quadrature. A calculated curve counts only where it's positive, so the pair's attraction is left out. The nuclear stopping is the energy that the moving atom loses to one at rest, integrated over the impact area, and so is that area times half its loss in a head-on collision. It's for the elements' mean masses, and leaves out electronic stopping.", "values": [{"energy_eV": 100, "area_Å²": {"r²SCAN": 3.51, "LDA": 3.46, "PBE0": 3.5, "ωB97M-V": 3.5, "MP2": 3.49, "CCSD(T)": 3.51, "ZBL": 4.54, "Kr–C": 4.4, "Molière": 4.95}, "formulas'_errors_in_%_of_r²SCAN's_area": {"ZBL": 29.4, "Kr–C": 25.3, "Molière": 41.0}, "nuclear_stopping": {"Mn on Mo": {"energy_in_the_laboratory_eV": 157, "eV_Å²": {"r²SCAN": 256.0, "ZBL": 331.0}}, "Mo on Mn": {"energy_in_the_laboratory_eV": 275, "eV_Å²": {"r²SCAN": 446.0, "ZBL": 578.0}}}}, {"energy_eV": 300, "area_Å²": {"r²SCAN": 2.31, "LDA": 2.3, "PBE0": 2.31, "ωB97M-V": 2.31, "MP2": 2.32, "CCSD(T)": 2.31, "ZBL": 2.71, "Kr–C": 2.66, "Molière": 3.1}, "formulas'_errors_in_%_of_r²SCAN's_area": {"ZBL": 17.2, "Kr–C": 15.1, "Molière": 34.2}, "nuclear_stopping": {"Mn on Mo": {"energy_in_the_laboratory_eV": 472, "eV_Å²": {"r²SCAN": 505.0, "ZBL": 592.0}}, "Mo on Mn": {"energy_in_the_laboratory_eV": 824, "eV_Å²": {"r²SCAN": 882.0, "ZBL": 1030.0}}}}, {"energy_eV": 1000, "area_Å²": {"r²SCAN": 1.35, "LDA": 1.34, "PBE0": 1.34, "ωB97M-V": 1.34, "MP2": 1.35, "CCSD(T)": 1.35, "ZBL": 1.41, "Kr–C": 1.4, "Molière": 1.66}, "formulas'_errors_in_%_of_r²SCAN's_area": {"ZBL": 5.0, "Kr–C": 3.8, "Molière": 23.2}, "nuclear_stopping": {"Mn on Mo": {"energy_in_the_laboratory_eV": 1573, "eV_Å²": {"r²SCAN": 979.0, "ZBL": 1030.0}}, "Mo on Mn": {"energy_in_the_laboratory_eV": 2747, "eV_Å²": {"r²SCAN": 1710.0, "ZBL": 1800.0}}}}, {"energy_eV": 3000, "area_Å²": {"r²SCAN": 0.704, "LDA": 0.702, "PBE0": 0.703, "ωB97M-V": 0.704, "MP2": 0.705, "CCSD(T)": 0.705, "ZBL": 0.71, "Kr–C": 0.705, "Molière": 0.812}, "formulas'_errors_in_%_of_r²SCAN's_area": {"ZBL": 0.9, "Kr–C": 0.2, "Molière": 15.3}, "nuclear_stopping": {"Mn on Mo": {"energy_in_the_laboratory_eV": 4718, "eV_Å²": {"r²SCAN": 1540.0, "ZBL": 1550.0}}, "Mo on Mn": {"energy_in_the_laboratory_eV": 8240, "eV_Å²": {"r²SCAN": 2690.0, "ZBL": 2710.0}}}}]}, "electronic_states": {"about": "In r²SCAN. The screening is the energy as a share of the bare nuclei's repulsion. The spin is the excess of electrons with one spin over those with the other, or 2S. Where S² is well over S(S + 1), the determinant mixes several spin states, and its spin needn't be the true ground state's. Other methods' spins are given where their lowest configuration's differs. A dipole is positive if the second atom's end is. The next configuration's energy is over the lowest's, and is given only where one that was run lies within 1 eV. It has to differ in its numbers of σ, π, δ or φ electrons, or of doubly filled orbitals.", "values": [{"distance_Å": 0.25, "screening": 0.177, "electrons": "27 σ, 28 π, 12 δ", "spin": 1, "S²": 0.75, "highest_filled_level_eV": -4.48, "dipole_D": 1.38, "starts_tried": 6}, {"distance_Å": 0.3, "screening": 0.139, "electrons": "28 σ, 27 π, 12 δ", "spin": 1, "S²": 0.76, "highest_filled_level_eV": -5.79, "dipole_D": 3.51, "starts_tried": 7}, {"distance_Å": 0.35, "screening": 0.108, "electrons": "28 σ, 27 π, 12 δ", "spin": 1, "S²": 0.76, "highest_filled_level_eV": -6.4, "dipole_D": 2.42, "next_configuration_eV": 0.15, "starts_tried": 8}, {"distance_Å": 0.4, "screening": 0.0861, "electrons": "27 σ, 28 π, 12 δ", "spin": 1, "S²": 0.76, "highest_filled_level_eV": -5.73, "dipole_D": 0.92, "starts_tried": 10}, {"distance_Å": 0.45, "screening": 0.0694, "electrons": "28 σ, 28 π, 11 δ", "spin": 1, "S²": 0.77, "highest_filled_level_eV": -4.49, "dipole_D": -0.42, "starts_tried": 17}, {"distance_Å": 0.5, "screening": 0.0564, "electrons": "28 σ, 28 π, 11 δ", "spin": 1, "S²": 0.79, "highest_filled_level_eV": -2.76, "dipole_D": -1.47, "spin_in_other_methods": {"Hartree–Fock": 3, "MP2": 3, "CCSD(T)": 3}, "next_configuration_eV": 0.15, "starts_tried": 23}, {"distance_Å": 0.6, "screening": 0.0381, "electrons": "29 σ, 28 π, 10 δ", "spin": 3, "S²": 3.76, "highest_filled_level_eV": -2.75, "dipole_D": 3.0, "next_configuration_eV": 0.09, "starts_tried": 27}, {"distance_Å": 0.7, "screening": 0.0244, "electrons": "30 σ, 29 π, 8 δ", "spin": 1, "S²": 0.79, "highest_filled_level_eV": -3.05, "dipole_D": -0.41, "next_configuration_eV": 0.42, "starts_tried": 16}, {"distance_Å": 0.8, "screening": 0.0153, "electrons": "30 σ, 29 π, 8 δ", "spin": 1, "S²": 0.79, "highest_filled_level_eV": -3.03, "dipole_D": 0.02, "next_configuration_eV": 0.38, "starts_tried": 16}, {"distance_Å": 0.9, "screening": 0.00979, "electrons": "30 σ, 29 π, 8 δ", "spin": 1, "S²": 0.8, "highest_filled_level_eV": -3.18, "dipole_D": 0.15, "next_configuration_eV": 0.4, "starts_tried": 14}, {"distance_Å": 1.0, "screening": 0.00629, "electrons": "30 σ, 29 π, 8 δ", "spin": 1, "S²": 0.85, "highest_filled_level_eV": -3.31, "dipole_D": 0.23, "next_configuration_eV": 0.37, "starts_tried": 18}, {"distance_Å": 1.1, "screening": 0.00401, "electrons": "30 σ, 29 π, 8 δ", "spin": 1, "S²": 0.93, "highest_filled_level_eV": -3.36, "dipole_D": 0.39, "next_configuration_eV": 0.26, "starts_tried": 19}, {"distance_Å": 1.2, "screening": 0.00249, "electrons": "30 σ, 29 π, 8 δ", "spin": 1, "S²": 0.98, "highest_filled_level_eV": -3.32, "dipole_D": 0.61, "next_configuration_eV": 0.12, "starts_tried": 37}, {"distance_Å": 1.3, "screening": 0.00146, "electrons": "30 σ, 28 π, 9 δ", "spin": 1, "S²": 1.03, "highest_filled_level_eV": -2.45, "dipole_D": 0.23, "next_configuration_eV": 0.36, "starts_tried": 38}, {"distance_Å": 1.4, "screening": 0.00079, "electrons": "30 σ, 28 π, 9 δ", "spin": 1, "S²": 0.97, "highest_filled_level_eV": -2.79, "dipole_D": 0.33, "next_configuration_eV": 0.61, "starts_tried": 38}, {"distance_Å": 1.5, "screening": 0.000392, "electrons": "30 σ, 28 π, 9 δ", "spin": 1, "S²": 0.9, "highest_filled_level_eV": -3.03, "dipole_D": 0.44, "starts_tried": 32}, {"distance_Å": 1.6, "screening": 0.000176, "electrons": "30 σ, 28 π, 9 δ", "spin": 1, "S²": 1.1, "highest_filled_level_eV": -3.17, "dipole_D": 0.51, "spin_in_other_methods": {"MP2": 3}, "next_configuration_eV": 0.74, "starts_tried": 37}, {"distance_Å": 1.8, "screening": 2.52e-05, "electrons": "30 σ, 28 π, 9 δ", "spin": 1, "S²": 2.02, "highest_filled_level_eV": -2.96, "dipole_D": 0.51, "next_configuration_eV": 0.13, "starts_tried": 50}, {"distance_Å": 2.0, "screening": -4.69e-05, "electrons": "30 σ, 29 π, 8 δ", "spin": 1, "S²": 3.87, "highest_filled_level_eV": -2.93, "dipole_D": 1.26, "next_configuration_eV": 0.01, "starts_tried": 56}, {"distance_Å": 2.2, "screening": -0.0001, "electrons": "31 σ, 28 π, 8 δ", "spin": 1, "S²": 4.61, "highest_filled_level_eV": -3.57, "dipole_D": 0.85, "next_configuration_eV": 0.19, "starts_tried": 37}]}, "convergence_with_the_basis": [{"distance_Å": 0.4, "r²SCAN_eV": {"double_zeta": 3287.2, "triple_zeta": 3254.1, "quadruple_zeta": 3249.2}, "triple_over_quadruple_in_%": 0.2}, {"distance_Å": 0.8, "r²SCAN_eV": {"double_zeta": 294.2, "triple_zeta": 290.1, "quadruple_zeta": 289.1}, "triple_over_quadruple_in_%": 0.3}, {"distance_Å": 1.2, "r²SCAN_eV": {"double_zeta": 31.98, "triple_zeta": 31.35, "quadruple_zeta": 31.13}, "triple_over_quadruple_in_%": 0.7}, {"distance_Å": 1.5, "r²SCAN_eV": {"double_zeta": 4.17, "triple_zeta": 3.954, "quadruple_zeta": 3.885}, "triple_over_quadruple_in_%": 1.8}], "against_VASP": {"about": "How close VASP's PAW files can come. These are other runs than those above: r²SCAN without spin and with Fermi smearing of 0.3 eV, for the pair and its atoms, so that both codes treat spin and occupations alike. The values are free energies. VASP had its PBE-made files, a cubic box of 11 Å and the stated cutoff. Its error is against PySCF with all electrons, and includes those of its frozen cores, its overlapping spheres, its cutoff and its box, and that of PySCF's basis. The box's reached 3.5% in tests with Cs, at 3 eV. VASP's error is given as a percentage only where the all-electron repulsion is over 3 eV. A null is a run that didn't converge or finish, as VASP's may not where its spheres overlap far.", "values": [{"distance_Å": 0.9, "all_electrons_eV": 155.7, "VASP_eV": {"Mn and Mo at 400 eV": 54.33, "Mn_pv and Mo_pv at 400 eV": 161.4, "Mn_sv_GW and Mo_sv_GW at 900 eV": 204.3}, "error_in_%": {"Mn and Mo at 400 eV": -65.1, "Mn_pv and Mo_pv at 400 eV": 3.7, "Mn_sv_GW and Mo_sv_GW at 900 eV": 31.2}}, {"distance_Å": 1.0, "all_electrons_eV": 86.31, "VASP_eV": {"Mn and Mo at 400 eV": 24.52, "Mn_pv and Mo_pv at 400 eV": 87.48, "Mn_sv_GW and Mo_sv_GW at 900 eV": 107.6}, "error_in_%": {"Mn and Mo at 400 eV": -71.6, "Mn_pv and Mo_pv at 400 eV": 1.4, "Mn_sv_GW and Mo_sv_GW at 900 eV": 24.6}}, {"distance_Å": 1.1, "all_electrons_eV": 46.17, "VASP_eV": {"Mn and Mo at 400 eV": 7.315, "Mn_pv and Mo_pv at 400 eV": 42.79, "Mn_sv_GW and Mo_sv_GW at 900 eV": 54.13}, "error_in_%": {"Mn and Mo at 400 eV": -84.2, "Mn_pv and Mo_pv at 400 eV": -7.3, "Mn_sv_GW and Mo_sv_GW at 900 eV": 17.2}}, {"distance_Å": 1.2, "all_electrons_eV": 22.21, "VASP_eV": {"Mn and Mo at 400 eV": -1.677, "Mn_pv and Mo_pv at 400 eV": 18.48, "Mn_sv_GW and Mo_sv_GW at 900 eV": 25.12}, "error_in_%": {"Mn and Mo at 400 eV": -107.6, "Mn_pv and Mo_pv at 400 eV": -16.8, "Mn_sv_GW and Mo_sv_GW at 900 eV": 13.1}}, {"distance_Å": 1.3, "all_electrons_eV": 7.92, "VASP_eV": {"Mn and Mo at 400 eV": -5.983, "Mn_pv and Mo_pv at 400 eV": 5.949, "Mn_sv_GW and Mo_sv_GW at 900 eV": 8.944}, "error_in_%": {"Mn and Mo at 400 eV": -175.5, "Mn_pv and Mo_pv at 400 eV": -24.9, "Mn_sv_GW and Mo_sv_GW at 900 eV": 12.9}}, {"distance_Å": 1.4, "all_electrons_eV": -0.349, "VASP_eV": {"Mn and Mo at 400 eV": -8.297, "Mn_pv and Mo_pv at 400 eV": -0.589, "Mn_sv_GW and Mo_sv_GW at 900 eV": -0.031}}, {"distance_Å": 1.5, "all_electrons_eV": -4.863, "VASP_eV": {"Mn and Mo at 400 eV": -9.408, "Mn_pv and Mo_pv at 400 eV": -4.148, "Mn_sv_GW and Mo_sv_GW at 900 eV": -4.766}}, {"distance_Å": 1.6, "all_electrons_eV": -7.088, "VASP_eV": {"Mn and Mo at 400 eV": -9.607, "Mn_pv and Mo_pv at 400 eV": -6.122, "Mn_sv_GW and Mo_sv_GW at 900 eV": -7.04}}, {"distance_Å": 1.8, "all_electrons_eV": -8.054, "VASP_eV": {"Mn and Mo at 400 eV": -8.77, "Mn_pv and Mo_pv at 400 eV": -7.514, "Mn_sv_GW and Mo_sv_GW at 900 eV": -8.021}}, {"distance_Å": 2.0, "all_electrons_eV": -7.185, "VASP_eV": {"Mn and Mo at 400 eV": -7.368, "Mn_pv and Mo_pv at 400 eV": -7.038, "Mn_sv_GW and Mo_sv_GW at 900 eV": -7.163}}, {"distance_Å": 2.2, "all_electrons_eV": -5.918, "VASP_eV": {"Mn and Mo at 400 eV": -5.95, "Mn_pv and Mo_pv at 400 eV": -5.877, "Mn_sv_GW and Mo_sv_GW at 900 eV": -5.903}}]}, "notes_on_the_results": {"doubts": ["At 1.6 Å a coupled-cluster amplitude is over 0.25, so one determinant describes the pair poorly, and MP2 and CCSD(T) are less sure there.", "At 1.2, 1.3, 1.4, 1.5, 1.6, 1.8 Å MP2 is over 1.5 eV and over 10% from CCSD(T), so its second order isn't enough there."]}, "run_times": ["a free atom's levels in PySCF, in r²SCAN and then Hartree–Fock, to choose its frozen core, 2 runs (1 atoms): 7 to 10 s each on 16 vCPUs (AMD EPYC).", "all-electron runs of a free atom in PySCF: a search of its configurations in r²SCAN, and then LDA, PBE0, ωB97M-V, Hartree–Fock, MP2 and CCSD(T), 2 runs (1 atoms): 37 to 209 s each on 16 vCPUs (AMD EPYC).", "all-electron runs of the pair at each distance in PySCF: a search of its configurations in r²SCAN, and then LDA, PBE0, ωB97M-V, Hartree–Fock, MP2 and CCSD(T) (2 atoms): 9,721 s on 32 vCPUs (AMD EPYC).", "a search of the pair's configurations, in all-electron Hartree–Fock in PySCF (2 atoms): 2,921 s on 16 vCPUs (AMD EPYC).", "all-electron runs of a free atom in PySCF, from each high-spin filling of its s and d orbitals: r²SCAN, LDA, PBE0, ωB97M-V, Hartree–Fock, MP2 and CCSD(T), 2 runs (1 atoms): 79 to 227 s each on 16 vCPUs (AMD EPYC, Intel Xeon).", "all-electron r²SCAN single points without spin in PySCF, of the pair and its atoms (2 atoms): 229 s on 16 vCPUs (AMD EPYC)."]}